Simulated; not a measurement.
{"formula": "NaCeCu2F8", "space_group": "I422", "property": "magnetic ground state among collinear orders", "method": {"name": "r²SCAN+U (U = 1 eV on Ce)", "program": "dft", "known_error": "On oxides and halides of Ce and uranium we have tested it on only two measured magnets, which are too few to give its error."}, "notes": ["The moments are spins alone, and a site's is that within a sphere whose radius is about 0.4 of its atom's shortest bond."], "caution": "Some of these results are doubtful; see the notes after them.", "structure": {"cell": {"a": 5.465, "c": 10.501}, "sites": [["Na", "2a", 0, 0, 0], ["Ce", "2b", 0, 0, 0.5], ["Cu", "4d", 0, 0.5, 0.25], ["F", "16k", 0.1734, 0.3194, 0.624]], "relaxed_in": "r²SCAN+U (U = 1 eV on Ce)", "starting_structure": "a guess, made by putting other elements into another crystal's structure, and relaxing or resizing it with learned potentials"}, "values": {"magnetic_order": "antiferromagnetic", "kind_of_order_is_decided_in_this_method": true, "net_moment_μB_per_formula_unit": 0.0, "site_moments_μB": {"Ce": [0.82, -0.82], "Cu": [0.74, -0.74, 0.71, -0.71], "F": [0.05, -0.05]}, "list_of_orders": [{"order": "spins opposed in half of the Cu–Cu pairs at 3.87 Å, none at 5.24 Å and half of the Ce–Cu pairs at 3.79 Å", "energy_meV_per_magnetic_atom": -2.2}, {"order": "the ground state's order (spins opposed in half of the Cu–Cu pairs at 3.87 Å, all at 5.24 Å and half of the Ce–Cu pairs at 3.79 Å)", "energy_meV_per_magnetic_atom": -1.9}, {"order": "spins opposed in half of the Cu–Cu pairs at 3.87 Å, half at 5.24 Å and 3/4 of the Ce–Cu pairs at 3.79 Å", "energy_meV_per_magnetic_atom": -1.8}, {"order": "Ce opposed to Cu (spins opposed in none of the Cu–Cu pairs at 3.87 Å, none at 5.24 Å and all of the Ce–Cu pairs at 3.79 Å)", "energy_meV_per_magnetic_atom": 0}, {"order": "spins opposed in all of the Cu–Cu pairs at 3.87 Å, all at 5.24 Å and half of the Ce–Cu pairs at 3.79 Å", "energy_meV_per_magnetic_atom": 3.7}]}, "ground_state": {"method": "r²SCAN+U", "program": "dft", "energy_above_hull_meV_per_atom": 5}, "notes_on_the_results": {"notes": ["By their coarse meshes of k-points, the list's energies can be several meV off.", "Cu spins are opposed in half of the Cu–Cu pairs at 3.86 Å and in all at 5.25 Å. Ce spins are opposed in all of the Ce–Ce pairs at 5.46 Å and in half at 6.52 Å.", "This is the lowest state found from ten collinear starts. The list's distances and energies, per Ce or Cu atom, are from rougher runs with fewer k-points, on the structure relaxed from parallel spins. With the two compared states relaxed and with the full k-points, this state lies 30 meV per Ce or Cu atom below the state that parallel spins led to. The order that is lowest in the list has no final run to set against this one, so the pattern of the opposed spins is in doubt. Some spins of a parallel start turned over by themselves, so there is no relaxed parallel state to compare with. The list leaves out further states, from +4.0 up.", "An order of the f orbitals shifts atoms by up to 0.02 Å, which is averaged out in the structure that is given. Before that averaging, Ce has 8 F (3 at 2.36, 3 at 2.37 and 2 at 2.40 Å).", "The electrons with a U may settle in several states, and this is the lowest that a search found in this cell. The orbitals with a U have less symmetry than the starting structure, and the atoms were free to follow. The moment on Ce is the spin alone, without the orbital moment, which opposes the spin and is usually larger. A run that starts from free atoms' orbitals, with high parallel spins, ends instead in a metal. That lies 15 meV per atom above the lowest state that a search of the orbitals finds, with both on a starting guess that a learned potential had relaxed and DFT hadn't.", "The crystal has moments on Cu, which has no U, and in our tests on such compounds so narrow a gap in r²SCAN+U was typically a seventh of HSE06's."]}}